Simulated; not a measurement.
{"formula": "Dy2Fe2Si2C", "space_group": "C2/m", "property": "magnetic ordering temperature, exchange couplings and magnons", "method": {"name": "r²SCAN linear response, with a classical Monte Carlo", "program": "Our DFT code and UppASD 6.0.2"}, "notes": ["The spins are turned slightly, with all the electrons free to relax, and the energy is mapped on E = −Σ J e·e over pairs of unit vectors, so a positive J favours parallel spins.", "The response is on a k-mesh of 486 points, with 152 empty bands and a smearing of 0.1 eV.", "The model leaves out anisotropy, which can hold a collinear order against a small gain.", "The Curie–Weiss temperature is much rougher than an ordering temperature, and can have the wrong sign where couplings compete.", "A coupling's neighbours are the number of such pairs that an atom of its first site has, on average.", "The remaining notes are on the crystal's structure and ground state.", "Dy is calculated as trivalent, with its 4f electrons held in the core, so their moment and levels are left out. Its PAW file is pslibrary's, regenerated with an added f projector that was set by agreement with VASP.", "r²SCAN can give a metal moments that are too large, or that the real one lacks, and can choose the wrong order."], "caution": "Some of these results are doubtful; see the notes after them.", "structure": {"cell": {"a": 10.674, "b": 3.93, "c": 6.788, "beta": 130.13}, "sites": [["Dy", "4i", 0.4415, 0, 0.7076], ["Fe", "4i", 0.2011, 0, 0.098], ["Si", "4i", 0.1589, 0, 0.7132], ["C", "2a", 0, 0, 0]], "relaxed_in": "r²SCAN", "starting_structure": "a calculated one from the Materials Project"}, "values": {"neel_temperature_without_4f_moments_K": null, "mean_field_temperature_without_4f_moments_K": null, "curie_weiss_temperature_without_4f_moments_K": -748, "model_keeps_the_order": false, "magnon_bandwidth_meV": null, "mean_spins_with_what_they_induce_μB": {"Fe": 1.33}, "chief_couplings": [{"pair": "Fe–Fe", "distance_Å": 2.92, "neighbours": 1, "spins": "opposed", "J_meV": -41.6}, {"pair": "Fe–Fe", "distance_Å": 2.92, "neighbours": 1, "spins": "parallel", "J_meV": 16.0}, {"pair": "Fe–Fe", "distance_Å": 3.58, "neighbours": 1, "spins": "opposed", "J_meV": -115.7}, {"pair": "Fe–Fe", "distance_Å": 3.93, "neighbours": 2, "spins": "opposed", "J_meV": -16.4}, {"pair": "Fe–Fe", "distance_Å": 5.06, "neighbours": 1, "spins": "parallel", "J_meV": 9.6}, {"pair": "Fe–Fe", "distance_Å": 5.32, "neighbours": 1, "spins": "parallel", "J_meV": 8.2}, {"pair": "Fe–Fe", "distance_Å": 5.32, "neighbours": 1, "spins": "parallel", "J_meV": -1.2}, {"pair": "Fe–Fe", "distance_Å": 5.69, "neighbours": 4, "spins": "half opposed", "J_meV": -6.4}]}, "measured": ["The measured magnetic order of its Dy atoms is antiferromagnetic, down to 1.5 K, by neutron diffraction, on a powder (Susilo et al., Journal of Physics: Condensed Matter, 2017). The calculation holds the 4f electrons of Dy in the core, and so leaves out their moments.", "The measured Néel temperature of its Dy atoms is about 26 K, by magnetisation and specific heat (Susilo et al., Journal of Physics: Condensed Matter, 2017). The calculation holds the 4f electrons of Dy in the core, and so leaves out their moments.", "A real order can be non-collinear, or repeat over a longer distance than any of the few arrangements that are calculated."], "ground_state": {"method": "r²SCAN", "program": "our DFT code", "energy_above_hull_meV_per_atom": 0, "magnetic_order_without_4f_moments": "antiferromagnetic"}, "notes_on_the_results": {"notes": ["With all its spins parallel, the crystal lies 37 meV per spin above this order in r²SCAN, which is far less than in the model. So its spins don't follow the model, and none of these values can be relied on.", "In this calculation it is a metal. The 4f spins of Dy are left out, since those electrons are held in the core. So these results are for the other spins alone. In the real crystal the 4f spins couple to those, which can change the order, its temperature and its magnons, most where the other spins' own couplings are weak.", "All of one atom's couplings add up to: Fe +224 meV. In such a sum each counts as positive where it favours this order. The model fades them out between 7 and 14 Å, and each sum is of the faded ones, though the chief couplings are given whole. Pairs that the crystal's symmetry relates have different couplings in this order, which no Heisenberg model on a rigid lattice would give. One cause may be that the order strains the cell, so that the pairs' lengths differ from those listed by up to 0.02 Å. The couplings are therefore averaged for all but the magnons, and then add up to: Fe +160 meV. In the model, parallel spins lie 177 meV per spin above this order, with the structure held.", "Cooled in UppASD, the model ends in a spiral or canted state, 2.1 meV per spin below this order. That gain is 2.6% of the cooled state's energy. In that state the Fe–Fe pairs at 2.92 Å that are opposed in this order have a mean cosine of 0.00, and the Fe–Fe pairs at 2.92 Å that are parallel in this order have a mean cosine of 0.00.", "In a classical Monte Carlo (UppASD) the cooled state orders at 164 K, against 636 K in mean field. Since that state isn't the collinear order that was calculated, neither of its temperatures is given as a value. Couplings from small turns may not hold so far from the calculated order, so they suggest only that turning some spins would lower it.", "The remaining notes are on the crystal's structure and ground state.", "In its magnetic order, a distortion shifts atoms by up to 0.02 Å, which is averaged out in the structure that is given."]}, "run_times": {"this_property": ["Our DFT code, r²SCAN single point (14 atoms, 75 k-points, spin-polarised, light settings): 7 s on 16 vCPUs (AMD EPYC).", "Our DFT code, r²SCAN single point with exchange couplings (14 atoms, 486 k-points, spin-polarised): 94 min on 16 vCPUs (AMD EPYC).", "UppASD, classical Heisenberg Monte Carlo temperature scan with the model's ground state and spin waves (4 spins and 430 couplings per cell, supercells of some thousands of spins): 24 s on 16 vCPUs (AMD EPYC).", "Together these used 25 vCPU-hours."]}}